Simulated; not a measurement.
{"formula": "C12H15ClFN", "space_group": "P2_1", "property": "relaxed structure and formation energy", "method": {"name": "r²SCAN+rVV10", "program": "dft", "known_error": "On molecular and organic crystals with hydrogen in our tests, none with a Hubbard U, it put 14 formation energies 0.1 eV per atom below their measured enthalpies, and made volumes 5% too small, on average. Its competing phases and elements may have used any of our builds. Put on one zero, their energies agreed within 0.13 meV per atom in nine of ten, but about one magnetic run in fifty ended in another state."}, "notes": ["The hull is built from a list of measured and predicted phases of these elements, in the same method. Most of those were relaxed by a learned potential and then loosely by DFT, which in a few left the potential's cell as it was.", "The formation energy leaves out zero-point energy, which matters with so much hydrogen, and in our tests those of compounds rich in N–H bonds lay 0.06 to 0.19 eV per atom below their measured enthalpies.", "The cohesive energy is relative to free atoms, and not to free molecules.", "An organic compound can lie far above the hull and still keep, since its bonds change only over high barriers.", "The groups are judged by their atoms' distances, and leave out bonds to metals.", "A label such as C1 counts that element's sites, in the structure's order.", "The formation energy is relative to graphite, H₂ molecules, N₂ molecules, Cl₂ molecules and F₂ molecules.", "Our list of phases has no other structure of this formula, so none was compared.", "In a crystal of molecules, the gap in r²SCAN+rVV10 was typically 35 to 45% narrower than by G₀W₀ in our tests."], "caution": "Some of these results are doubtful; see the notes after them.", "values": {"formation_energy_eV_per_atom": -0.141, "energy_above_hull_meV_per_atom": 219, "cohesive_energy_eV_per_atom": 4.63, "band_gap_eV": 4.29, "gap_is_direct": false, "least_direct_gap_eV": 4.44, "density_g_per_cm3": 1.3, "volume_Å3_per_atom": 9.71, "magnetic_order": "none", "covalent_groups_of_non_metals_per_formula_unit": {"C12H15FN": 1}, "dimensions_of_bonding": 0, "is_polar": true, "nearest_neighbours_Å": {"H–N": 1.05, "C–H": 1.07, "C–C": 1.2, "C–F": 1.35, "H–Cl": 2.04}, "neighbours": {"C1": "2 H at 1.09 and 1.10 Å (107° apart) and 2 C at 1.51 and 1.53 Å (C–C–C 113°)", "C2": "1 H at 1.09 Å, 1 N at 1.50 Å and 2 C at 1.51 and 1.53 Å", "C3, C6, C8 and C11": "1 H at 1.08 to 1.09 Å and 2 C at 1.38 to 1.40 Å (C–C–C 118 to 121°)", "C4": "3 C (1 at 1.39, 1 at 1.40 and 1 at 1.51 Å)", "C5": "3 H at 1.09 Å and 1 C at 1.51 Å", "C7": "2 H at 1.09 Å (109° apart), 1 C at 1.45 Å and 1 N at 1.49 Å (C–C–N 110°)", "C9": "2 C at 1.20 and 1.45 Å (179° apart)", "C10": "1 F at 1.35 Å and 2 C at 1.38 Å", "C12": "1 H at 1.07 Å and 1 C at 1.20 Å", "H1, H3, H4, H6, H7, H8, H9, H10, H11, H12, H13, H14 and H15": "1 C at 1.07 to 1.10 Å", "H2 and H5": "1 N at 1.05 Å, facing 1 Cl at 2.04 to 2.05 Å (N–H···Cl 170 to 173°)", "N": "2 H at 1.05 Å (107° apart) and 2 C at 1.49 and 1.50 Å (C–N–C 117°)", "Cl": "2 H at 2.04 and 2.05 Å (89° apart)", "F": "1 C at 1.35 Å"}, "lowest_mixture_of_other_formulas": [{"formula": "CH4", "space_group": "I-43m", "share_of_atoms": 0.417, "formation_energy_eV_per_atom": -0.258, "structure_is_from": "the Materials Project"}, {"formula": "C", "share_of_atoms": 0.317}, {"formula": "NH4Cl", "space_group": "P-43m", "share_of_atoms": 0.133, "formation_energy_eV_per_atom": -0.706, "structure_is_from": "the Materials Project"}, {"formula": "NH4(HF)3F", "space_group": "R3c", "share_of_atoms": 0.1, "formation_energy_eV_per_atom": -1.365, "structure_is_from": "the Materials Project"}, {"formula": "NH4(HCl)3Cl", "space_group": "R3c", "share_of_atoms": 0.033, "formation_energy_eV_per_atom": -0.674, "structure_is_by_analogy": true}], "energy_above_that_mixture_meV_per_atom": 219}, "structure": {"cell": {"a": 7.201, "b": 7.149, "c": 11.795, "beta": 106.41}, "sites": [["C", "2a", -0.0078, 0, 0.3156], ["C", "2a", 0.0967, 0.5904, 0.805], ["C", "2a", 0.1079, 0.5277, 0.4972], ["C", "2a", 0.1526, 0.4731, 0.6153], ["C", "2a", 0.1622, 0.7905, 0.7988], ["C", "2a", 0.2376, 0.4993, 0.431], ["C", "2a", 0.2258, 0.1866, 0.1619], ["C", "2a", 0.3317, 0.3887, 0.6664], ["C", "2a", 0.3338, 0.1727, 0.0757], ["C", "2a", 0.4136, 0.4161, 0.4851], ["C", "2a", 0.4638, 0.3602, 0.6021], ["C", "2a", 0.4229, 0.1629, 0.0036], ["H", "2a", 0.0309, 0.0932, 0.544], ["H", "2a", -0.0311, 0.1156, 0.0349], ["H", "2a", 0.0456, 0.8779, 0.7462], ["H", "2a", 0.0529, 0.8641, 0.3016], ["H", "2a", 0.0825, 0.9357, 0.1179], ["H", "2a", 0.1119, 0.0857, 0.3678], ["H", "2a", 0.2196, 0.5065, 0.8551], ["H", "2a", 0.2168, 0.8513, 0.8868], ["H", "2a", 0.2056, 0.5431, 0.3395], ["H", "2a", 0.2793, 0.7927, 0.757], ["H", "2a", 0.1897, 0.3328, 0.1725], ["H", "2a", 0.3717, 0.3426, 0.7578], ["H", "2a", 0.3105, 0.1316, 0.2473], ["H", "2a", 0.3984, 0.7941, 0.3575], ["H", "2a", 0.4895, 0.6537, 0.0562], ["N", "2a", 0.0426, 0.0761, 0.1214], ["Cl", "2a", 0.2017, 0.6748, 0.1321], ["F", "2a", 0.4593, 0.8889, 0.5786]], "relaxed_in": "r²SCAN+rVV10", "before_relaxation": {"source": "a measured one from the Crystallography Open Database", "space_group": "P2_1", "cell": {"a": 7.481, "b": 7.447, "c": 11.874, "beta": 107.48}, "sites": [["C", "2a", 0.0245, 0, 0.3121], ["C", "2a", 0.06, 0.5867, 0.8073], ["C", "2a", 0.1, 0.5416, 0.5147], ["C", "2a", 0.1213, 0.4686, 0.6245], ["C", "2a", 0.1224, 0.7795, 0.8014], ["C", "2a", 0.2299, 0.5108, 0.4555], ["C", "2a", 0.2509, 0.1802, 0.1609], ["C", "2a", 0.2764, 0.3618, 0.6727], ["C", "2a", 0.3577, 0.1629, 0.0771], ["C", "2a", 0.382, 0.4072, 0.5077], ["C", "2a", 0.4088, 0.3293, 0.6159], ["C", "2a", 0.4402, 0.1521, 0.0091], ["H", "2a", 0.004, 0.113, 0.5202], ["H", "2a", 0.0131, 0.1071, 0.0456], ["H", "2a", 0.0166, 0.8513, 0.7598], ["H", "2a", 0.0806, 0.8862, 0.3018], ["H", "2a", 0.1059, 0.9569, 0.1172], ["H", "2a", 0.1229, 0.0767, 0.3602], ["H", "2a", 0.1718, 0.5172, 0.8484], ["H", "2a", 0.1746, 0.8255, 0.88], ["H", "2a", 0.2138, 0.5601, 0.3811], ["H", "2a", 0.2154, 0.7837, 0.7607], ["H", "2a", 0.2208, 0.3055, 0.1683], ["H", "2a", 0.292, 0.3098, 0.7462], ["H", "2a", 0.3256, 0.1378, 0.2379], ["H", "2a", 0.4875, 0.7571, 0.3502], ["H", "2a", 0.4935, 0.6441, 0.0455], ["N", "2a", 0.0744, 0.0731, 0.1199], ["Cl", "2a", 0.1851, 0.6685, 0.1299], ["F", "2a", 0.4906, 0.8743, 0.5507]]}}, "measured": ["Measured at an unlisted temperature: a = 7.481 Å, b = 7.447 Å, c = 11.874 Å and β = 107.48° (Simon et al., Acta Crystallographica C, 1998; COD 2007385). The relaxed volume is 7.7% smaller. In the measured cell, the relaxed fractional coordinates put the farthest atom 0.73 Å from its measured place. One C atom's nearest C in the measured crystal lies at 1.16 Å, and in the relaxed one those two lie 1.20 Å apart. Either the calculation or the measurement may be at fault, since published coordinates are often much less sure than the cell."], "notes_on_the_results": {"notes": ["DFT reaches this structure both by itself and after a learned potential has taken the relaxation's first steps. No distortion of lower symmetry was looked for, except any that an order of spins or orbitals brings, so the crystal may be unstable against one.", "The crystal's relaxation moved far from the starting structure.", "Its volume ends 8% smaller than in the measured structure from which it began. The calculation leaves out thermal and zero-point expansion.", "The strongest bonds, judged by their lengths, form separate C₁₂H₁₅NF groups and single Cl atoms, and the shortest contact between those is H–Cl at 2.04 Å. Between atoms other than H it is N–Cl at 3.08 Å.", "No moments survive from a start with parallel spins.", "The band gap is indirect, from Γ to the zone-boundary point k = (0.5, 0, −0.5). The least direct gap lies at a point near k = (0.37, 0, −0.53). Here k is in the reciprocal axes of the conventional cell."]}, "run_times": {"relaxation_and_ground_state": ["The learned potential PET-MAD, first guess at the structure, which DFT may not use (60 atoms): 26 s on 4 vCPUs (Intel Xeon).", "r²SCAN+rVV10 single point, 2 runs (60 atoms, 18 k-points, spin-polarised): 21 to 23 s each on 16 vCPUs (AMD EPYC).", "r²SCAN+rVV10 relaxation, 3 runs (60 atoms): from 27 s (80 k-points, 2 steps) to 41 s (18 k-points, 15 steps) on 16 vCPUs (AMD EPYC), summing to 1.8 min.", "r²SCAN+rVV10 single point with band energies, 3 runs (60 atoms, 24 k-points): from 13 s (bands at 22 k-points) to 36 s (bands at 69 k-points) on 16 vCPUs (AMD EPYC), summing to 69 s.", "Together these used 60 vCPU-minutes."]}}